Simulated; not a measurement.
{"formula": "C13H13N3O2", "space_group": "P2_1", "property": "electric field gradients and quadrupole couplings", "method": {"name": "r²SCAN+rVV10", "program": "dft", "known_error": "In our tests on 74 crystals, 83 quadrupole couplings of various elements lay typically 10% from the measured ones, and within 25% four times in five, though small ones can be far off."}, "notes": ["The gradients are for atoms at rest. Vzz is the tensor's principal value of largest size. A coupling is the size of eQVzz/h, for the isotope's tabulated quadrupole moment Q (Stone, IAEA, INDC(NDS)-0833, 2021). A site's number counts its element's sites in the structure's order.", "Our tests had no ²H, and no ¹⁴N in a molecule. Where water or a CH₃, NH₃ or NH₄ group turns, a measured coupling is an average, and can be far smaller.", "The remaining notes are on the crystal's structure and ground state.", "In a crystal of molecules, the gap in r²SCAN+rVV10 was typically 35 to 45% narrower than by G₀W₀ in our tests."], "caution": "Some of these results are doubtful; see the notes after them.", "structure": {"cell": {"a": 5.179, "b": 6.253, "c": 17.541, "beta": 92.66}, "sites": [["C", "2a", 0.0182, 0, 0.1666], ["C", "2a", 0.1163, 0.393, 0.8925], ["C", "2a", 0.1209, 0.8954, 0.6011], ["C", "2a", 0.1524, 0.7742, 0.5358], ["C", "2a", 0.2698, 0.0329, 0.7301], ["C", "2a", 0.2873, 0.7639, 0.833], ["C", "2a", 0.3027, 0.8877, 0.662], ["C", "2a", 0.3453, 0.4813, 0.9246], ["C", "2a", 0.3687, 0.6439, 0.5306], ["C", "2a", 0.4022, 0.2458, 0.7159], ["C", "2a", 0.4302, 0.6694, 0.8952], ["C", "2a", 0.4485, 0.1366, 0.4088], ["C", "2a", 0.4803, 0.2579, 0.3434], ["H", "2a", 0.0059, 0.7805, 0.4896], ["H", "2a", 0.0495, 0.4949, 0.3945], ["H", "2a", 0.0623, 0.0588, 0.7362], ["H", "2a", 0.1975, 0.9339, 0.1906], ["H", "2a", 0.2794, 0.0359, 0.4126], ["H", "2a", 0.3124, 0.3239, 0.6659], ["H", "2a", 0.3349, 0.2508, 0.2967], ["H", "2a", 0.3896, 0.3533, 0.7646], ["H", "2a", 0.393, 0.2442, 0.0828], ["H", "2a", 0.3964, 0.5483, 0.4801], ["H", "2a", 0.394, 0.7197, 0.2952], ["H", "2a", 0.4519, 0.4016, 0.9708], ["H", "2a", 0.4544, 0.5026, 0.1769], ["O", "2a", 0.1482, 0.0991, 0.9702], ["O", "2a", 0.1872, 0.6254, 0.1079], ["N", "2a", 0.0213, 0.1951, 0.9199], ["N", "2a", 0.0636, 0.6806, 0.8034], ["N", "2a", 0.3767, 0.9428, 0.8009]], "relaxed_in": "r²SCAN+rVV10", "starting_structure": "a measured one from the Crystallography Open Database"}, "values": {"sites": {"C1": {"Vzz_1e21_V_per_m2": 3.46, "asymmetry": 0.47}, "C2": {"Vzz_1e21_V_per_m2": 2.72, "asymmetry": 0.71}, "C3": {"Vzz_1e21_V_per_m2": 2.6, "asymmetry": 0.24}, "C4": {"Vzz_1e21_V_per_m2": 2.96, "asymmetry": 0.15}, "C5": {"Vzz_1e21_V_per_m2": 2.73, "asymmetry": 0.26}, "C6": {"Vzz_1e21_V_per_m2": 2.82, "asymmetry": 0.63}, "C7": {"Vzz_1e21_V_per_m2": 2.78, "asymmetry": 0.44}, "C8": {"Vzz_1e21_V_per_m2": 3.87, "asymmetry": 0.27}, "C9": {"Vzz_1e21_V_per_m2": 2.85, "asymmetry": 0.11}, "C10": {"Vzz_1e21_V_per_m2": 0.92, "asymmetry": 0.41}, "C11": {"Vzz_1e21_V_per_m2": 2.17, "asymmetry": 0.48}, "C12": {"Vzz_1e21_V_per_m2": 3.04, "asymmetry": 0.11}, "C13": {"Vzz_1e21_V_per_m2": 2.73, "asymmetry": 0.07}, "H1": {"Vzz_1e21_V_per_m2": 2.87, "asymmetry": 0.06, "isotope": "2H", "quadrupole_coupling_size_MHz": 0.198, "highest_NQR_line_MHz": 0.152}, "H2": {"Vzz_1e21_V_per_m2": 2.88, "asymmetry": 0.07, "isotope": "2H", "quadrupole_coupling_size_MHz": 0.199, "highest_NQR_line_MHz": 0.153}, "H3": {"Vzz_1e21_V_per_m2": 2.64, "asymmetry": 0.06, "isotope": "2H", "quadrupole_coupling_size_MHz": 0.183, "highest_NQR_line_MHz": 0.14}, "H4": {"Vzz_1e21_V_per_m2": 2.82, "asymmetry": 0.05, "isotope": "2H", "quadrupole_coupling_size_MHz": 0.195, "highest_NQR_line_MHz": 0.148}, "H5": {"Vzz_1e21_V_per_m2": 2.9, "asymmetry": 0.05, "isotope": "2H", "quadrupole_coupling_size_MHz": 0.2, "highest_NQR_line_MHz": 0.153}, "H6": {"Vzz_1e21_V_per_m2": 2.81, "asymmetry": 0.03, "isotope": "2H", "quadrupole_coupling_size_MHz": 0.194, "highest_NQR_line_MHz": 0.147}, "H7": {"Vzz_1e21_V_per_m2": 2.75, "asymmetry": 0.06, "isotope": "2H", "quadrupole_coupling_size_MHz": 0.19, "highest_NQR_line_MHz": 0.145}, "H8": {"Vzz_1e21_V_per_m2": 2.82, "asymmetry": 0.03, "isotope": "2H", "quadrupole_coupling_size_MHz": 0.195, "highest_NQR_line_MHz": 0.147}, "H9": {"Vzz_1e21_V_per_m2": 2.8, "asymmetry": 0.06, "isotope": "2H", "quadrupole_coupling_size_MHz": 0.194, "highest_NQR_line_MHz": 0.148}, "H10": {"Vzz_1e21_V_per_m2": 2.86, "asymmetry": 0.07, "isotope": "2H", "quadrupole_coupling_size_MHz": 0.198, "highest_NQR_line_MHz": 0.152}, "H11": {"Vzz_1e21_V_per_m2": 2.78, "asymmetry": 0.03, "isotope": "2H", "quadrupole_coupling_size_MHz": 0.192, "highest_NQR_line_MHz": 0.145}, "H12": {"Vzz_1e21_V_per_m2": 2.87, "asymmetry": 0.03, "isotope": "2H", "quadrupole_coupling_size_MHz": 0.198, "highest_NQR_line_MHz": 0.15}, "H13": {"Vzz_1e21_V_per_m2": 3.43, "asymmetry": 0.21, "isotope": "2H", "quadrupole_coupling_size_MHz": 0.237, "highest_NQR_line_MHz": 0.19}, "O1": {"Vzz_1e21_V_per_m2": -21.8, "asymmetry": 0.74, "isotope": "17O", "quadrupole_coupling_size_MHz": 13.5, "highest_NQR_line_MHz": 3.74}, "O2": {"Vzz_1e21_V_per_m2": -21.0, "asymmetry": 0.9, "isotope": "17O", "quadrupole_coupling_size_MHz": 13.0, "highest_NQR_line_MHz": 3.49}, "N1": {"Vzz_1e21_V_per_m2": -2.23, "asymmetry": 0.51, "Vzz_axis": "at 59° to its shortest bond (to O)", "isotope": "14N", "quadrupole_coupling_size_MHz": 1.1, "highest_NQR_line_MHz": 0.967}, "N2": {"Vzz_1e21_V_per_m2": -8.71, "asymmetry": 0.04, "Vzz_axis": "at 57° to its shortest bond (to C)", "isotope": "14N", "quadrupole_coupling_size_MHz": 4.31, "highest_NQR_line_MHz": 3.27}, "N3": {"Vzz_1e21_V_per_m2": -7.99, "asymmetry": 0.24, "Vzz_axis": "at 87° to the line to its nearest atom, an H", "isotope": "14N", "quadrupole_coupling_size_MHz": 3.95, "highest_NQR_line_MHz": 3.2}}}, "ground_state": {"method": "r²SCAN+rVV10", "program": "dft", "energy_above_hull_meV_per_atom": 284, "magnetic_order": "none"}, "notes_on_the_results": {"notes": ["By Löwdin's projections, N1's p orbital along the axis of Vzz holds 1.12 electrons, and the two across it 1.07 each on average; N2's p orbital along the axis of Vzz holds 1.60 electrons, and the two across it 1.17 each on average; N3's p orbital along the axis of Vzz holds 1.61 electrons, and the two across it 1.23 each on average. These counts move charge from anions to cations, so they compare only between sites with like neighbours, and to about 0.03 electron. In our tests such counts followed large changes of a gradient, but not always those of about 10%.", "Where the asymmetry is near 1, Vzz's sign and axis say little."]}, "run_times": {"this_property": ["r²SCAN+rVV10 single point with electric field gradients (62 atoms, 70 k-points): 37 s on 16 vCPUs (Intel Xeon).", "r²SCAN+rVV10 single point (62 atoms, 70 k-points): 46 s on 16 vCPUs (Intel Xeon).", "Together these used 22 vCPU-minutes."]}}